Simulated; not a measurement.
{"property": "capture of carriers at a defect's level", "host": "α-Al₂O₃", "formula": "Al2O3", "space_group": "R-3c", "defect": "Ca on a site of Al next to Ge on a site of Al", "symbol": "Ca_Al–Ge_Al", "level": "(-2/-3)", "series": ["Capture at the levels of Ca_Al–Ge_Al in α-Al₂O₃", "Capture at the (-2/-3) level of Ca_Al in α-Al₂O₃, alone and with a neighbouring defect", "Capture at the (-2/-3) level of Ge_Al in α-Al₂O₃, alone and with a neighbouring defect"], "method": "Every value is calculated by DFT, and not measured, in our plane-wave PAW DFT code. Each is under its method's name: the screened hybrid HSE06; DD-r²SCAN, which is r²SCAN with a share of 1/ε∞ = 0.322 of unscreened exact exchange; the middle-range hybrid HISS; or plain r²SCAN, whose gap is too narrow. The cell has 190 sites, on r²SCAN's lattice, with one mean-value k-point and smooth cutoffs centred on 510 eV (HSE06 and HISS) and 540 eV (DD-r²SCAN and r²SCAN). Each charge's start came from a search of many sites, shapes and spins in r²SCAN and HSE06, on an earlier build. HSE06 relaxed those starts. To find two states that a downhill path joins, one charge's structure is then given the other charge and relaxed. Each method relaxed both states at those spins, and followed each along the line through the minima, with closed shells kept unpolarised. Lower electronic states were searched for at both minima's structures, and not at the other points. The points take a looser SCF tolerance than the default, which moved a test's energy by under 0.2 meV. Where the carrier leaves its orbital on the defect, the difference of the two curves is extended as a straight line. Levels have Kumagai and Oba's correction (Phys. Rev. B 89, 195205), and count from that method's own band edges. The ions beyond the cell are added, as a second vibration that a point charge displaces, to the relaxation energies, Huang–Rhys factors, light, barriers and cross-sections. Cross-sections follow Alkauskas, Yan and Van de Walle (Phys. Rev. B 90, 075202), on each method's anharmonic curves. All take HSE06's electron–phonon coupling with the bands within 26 meV of the edge, uncorrected for the cell's charge, and a point charge's Sommerfeld factor at HSE06's harmonic mean mass. That analysis is by our own code. There is no spin–orbit coupling, dispersion term, vibrational entropy or narrowing of the gap by vibrations.", "lab_check": {"result": "This kind missed most of the marks that were set before it was compared with measurements. Only its levels passed. The figures are HSE06's, mostly for Si, Ge and GaN, and no gate oxide or silicon nitride was checked.", "levels": "Passed in HSE06 and DD-r²SCAN, and missed in the other two. 55 of 57 were found, and missed by 0.13 eV on average (10% of the gap), and by up to 0.67. DD-r²SCAN's missed by 0.13, HISS's by 0.18 and r²SCAN's by 0.28. Differences within a host missed by 0.14 eV, which is 90% of their mean size, though those over 0.2 eV had the right sign in 93% of pairs. The only three in oxides (Ga₂O₃ and ZnO) were all about 0.4 eV too shallow (34 to 71% of their depth). HSE06's gaps of GaN and AlN are 8% too narrow, and the other hybrids' 5 to 16% too wide. Oxides' gaps may be further off.", "relaxation_energies": "Missed. 20 were too large by 0.17 eV on average (53% of the measured mean), as an offset and not a factor, and the other hybrids' were larger still. In GaN about 0.07 eV of that comes from how the measured ones are defined. Changes within a host were good to 28%, and those over 0.1 eV had the right sign in 96% of pairs. Ten phonon energies were 37% too low, largely as they leave out the ions beyond the cell.", "light": "Missed. All 16 energies were too low, by 0.45 eV on average (17%; DD-r²SCAN's missed by 12% and HISS's by 11%) and by up to 1.3 in ZnO, though changes over 0.2 eV within a host all had the right sign. Ten widths in GaN were within 11% on average, but their order was unreliable.", "cross_sections": "Missed badly. 30 of 44 got a value. The 16 that release under three times their relaxation energy were off by a median factor of 10, and by up to 10⁵. The other 14 were off by a median factor of about 6,000, and by up to 10¹⁰ or more, nearly all too low, as were all 7 at attractive centres.", "barriers": "Missed. The cross-sections' own had a value for only 11, which missed by 0.02 eV on average, or as much as their size. Of the 16 classical barriers on the curves, 8 were under 0.1 eV, and the rest were 0.12 to 2.3 eV. So a high barrier or a small cross-section here doesn't show that the real capture is slow."}, "known_error": "A random sample, of 69 levels of 25 defects, was repeated in HSE06 in a cell about twice as large, at one k-point. In gaps over 2 eV the levels moved by 0.3% of the gap on average, the relaxation energies by 1.5% of their mean and the barriers by 5% of theirs. In narrower gaps those were 1.3%, 7% and 27%, the last mostly in a few cases. Cross-sections typically moved under twofold, but at worst by over 10⁵ (in Ge). By the later, fuller set of those repeats, about one in nine distances between the minima, and one in seven Huang–Rhys factors, moved by 10% or more. Searching 26 crossings in all coordinates changed their barriers by about 20% of their mean, and lowered 5 by over 0.1 eV. In a small cell, VASP's HSE06 repeated 172 sums of the two relaxation energies to 0.3% of their mean in the wider gaps, and to 0.5% in the narrower. In one more it ended in another electronic state, and was 55% higher. A barrier that rests on an extended curve is rough. Searching 61 defects again, with three times the random moves, found a lower state at 7 of their 183 stable charges (4%).", "definitions": "Q is the mass-weighted distance along the straight line from the higher charge's minimum (x = 0) to the lower's (x = 1). A charge's relaxation energy is its energy at the other's structure above its own minimum. Its phonon energy is from the cell's curvature along Q about that minimum, and its Huang–Rhys factor counts the phonons in its relaxation. A barrier on the curves is the least classical energy at which the two states meet, with the carrier at its band's edge. Tunnelling or a crossing off the line can make a real activation energy far lower, and a repulsive centre's field adds to it. Marcus's is (released − λ)²/4λ, for the mean relaxation energy λ, where the two are within twofold. A capture is inverted if it releases more than the final charge's relaxation energy. Light's energies are vertical ones, between the level and that band's edge. They're given where they lie in the gap and both charges keep the carrier on the defect, and don't show that it glows. A width is at half height, for a Gaussian. It takes one vibration along the line for all those in the cell, and so is narrower than they would give wherever soft and stiff ones both take part. A cross-section is for direct capture by many phonons alone, into one final structure, and is the coefficient over √(3kT/m), with the density-of-states mass. It leaves out capture through excited or hydrogen-like states, other vibrations, Auger capture and light, so a real one can be far larger. The carrier is taken to be in its band, though many oxides trap holes by themselves. A host's atom between the sites, with an empty site beside it, has sometimes just swung aside by about 1 Å, with its bonds whole. A small v is a vacancy.", "notes_with_values_in_HSE06_unless_they_name_another_method": ["Some of these results are doubtful; see the notes after them."], "band_gap_eV": {"HSE06": 8.11, "DD-r²SCAN": 10.15, "HISS": 9.45, "r²SCAN": 7.15}, "level_above_valence_band_eV": {"HSE06": 8.0, "DD-r²SCAN": 8.97, "HISS": 8.64, "r²SCAN": 7.16}, "distance_between_the_minima_u½Å": {"HSE06": 4.31, "DD-r²SCAN": 4.51, "HISS": 4.33, "r²SCAN": 4.38}, "longest_move_of_an_atom_Å": {"HSE06": 0.46, "DD-r²SCAN": 0.48, "HISS": 0.46, "r²SCAN": 0.46}, "part_of_each_relaxation_energy_from_ions_beyond_the_cell_eV": 0.39, "states": [{"charge": -2, "net_spin_μB": 0, "structure_in_HSE06": "One Ca lies on a 6-fold site of Al, with 6 O at 2.08 to 2.31 Å. One Ge lies 0.31 Å from a 6-fold site of Al, with 6 O at 1.94 to 2.39 Å. Those two atoms are 3.40 Å apart.", "relaxation_energy_eV": {"HSE06": 1.7, "DD-r²SCAN": 1.78, "HISS": 1.77, "r²SCAN": 1.7}, "phonon_energy_meV": {"HSE06": 28, "DD-r²SCAN": 28, "HISS": 28, "r²SCAN": 27}, "Huang_Rhys_factor": {"HSE06": 51.0, "DD-r²SCAN": 54.0, "HISS": 52.0, "r²SCAN": 51.0}}, {"charge": -3, "net_spin_μB": 1, "structure_in_HSE06": "One Ca lies on a 6-fold site of Al, with 6 O at 2.09 to 2.30 Å. One Ge lies 0.76 Å from a 6-fold site of Al, with 3 O at 1.98 to 2.13 Å. Those two atoms are 3.06 Å apart.", "relaxation_is_a_rough_one_from_an_extended_curve_in": "HSE06 and r²SCAN", "relaxation_energy_eV": {"HSE06": 1.87, "DD-r²SCAN": 2.16, "HISS": 2.1, "r²SCAN": 1.75}, "phonon_energy_meV": {"HSE06": 26, "DD-r²SCAN": 26, "HISS": 27, "r²SCAN": 25}, "Huang_Rhys_factor": {"HSE06": 61.0, "DD-r²SCAN": 71.0, "HISS": 67.0, "r²SCAN": 57.0}}], "electron_capture": {"reaction": "Ca_Al–Ge_Al(-2) + e⁻ → Ca_Al–Ge_Al(-3)", "centre": "repulsive", "energy_released_eV": {"HSE06": 0.12, "DD-r²SCAN": 1.18, "HISS": 0.81, "r²SCAN": -0.01}, "Marcus's_barrier_eV": {"HSE06": 0.39, "DD-r²SCAN": 0.08, "HISS": 0.16, "r²SCAN": 0.43}, "absorbed_light_that_frees_the_carrier_eV": {"HSE06": 1.82, "DD-r²SCAN": 2.96, "HISS": 2.57, "r²SCAN": 1.69}, "direct_multiphonon_cross_section_at_300_K_cm²": {"HSE06": "under 1e-24", "DD-r²SCAN": 1.4e-21, "HISS": 6e-23, "r²SCAN": "under 1e-24"}, "in_HSE06": {"coupling_eV_per_u½Å": 0.0042, "coupling_taken_at": "Ca_Al–Ge_Al(-3)", "Sommerfeld_factor_at_300_K": 0.00023}}, "hole_capture": {"reaction": "Ca_Al–Ge_Al(-3) + h⁺ → Ca_Al–Ge_Al(-2)", "centre": "attractive", "energy_released_eV": {"HSE06": 8.0, "DD-r²SCAN": 8.97, "HISS": 8.64, "r²SCAN": 7.16}, "barrier_on_the_curves_eV": {"HSE06": "over 2.5", "DD-r²SCAN": "over 2.5", "HISS": "over 2.5", "r²SCAN": "over 2.5"}, "Marcus's_barrier_eV": {"HSE06": "over 2.5", "DD-r²SCAN": "over 2.5", "HISS": "over 2.5", "r²SCAN": "over 2.5"}, "emitted_light_eV": {"HSE06": 6.3, "DD-r²SCAN": 7.19, "HISS": 6.87, "r²SCAN": 5.46}, "its_width_at_0_K_eV": {"HSE06": 0.6, "DD-r²SCAN": 0.6, "HISS": 0.61, "r²SCAN": 0.6}, "doubts_on_the_cross_section": "In HSE06 the capture releases over three times its relaxation energy, where one vibration gives far too little, and other routes usually take over. An attractive centre often captures much faster through its hydrogen-like states.", "direct_multiphonon_cross_section_at_300_K_cm²": {"HSE06": "under 1e-24", "DD-r²SCAN": "under 1e-24", "HISS": "under 1e-24", "r²SCAN": "under 1e-24"}, "in_HSE06": {"coupling_eV_per_u½Å": 0.012, "coupling_taken_at": "Ca_Al–Ge_Al(-3)", "Sommerfeld_factor_at_300_K": 46.0}}, "agreement_between_methods": {"the_level_lies": {"in the gap's upper half": "HSE06, DD-r²SCAN and HISS", "outside the gap": "r²SCAN"}, "the_lower_barrier_on_the_curves_is": {"the electron's": "HSE06, DD-r²SCAN, HISS and r²SCAN"}, "the_electron's_capture_is": {"not inverted": "HSE06, DD-r²SCAN, HISS and r²SCAN"}, "the_hole's_capture_is": {"inverted": "HSE06, DD-r²SCAN, HISS and r²SCAN"}, "range_of_λ_among_the_hybrids_as_percent_of_its_mean": 10}, "atoms_in_HSE06": {"orbital_that_takes_the_carrier": "By Löwdin's projections at x = 0.5 and one k-point, which can make like atoms differ, it has 66% on Ge1 (mostly p), and 1% on the half of the atoms that is furthest from the defect.", "bonds_and_near_distances_that_change_most_Å_from_-2_to_-3": ["O7–Ge1 2.246 → 2.729", "O9–Ge1 2.288 → 2.706", "Al3–O13 2.005 → 2.111", "Al1–O12 2.024 → 2.109", "Al3–O15 1.937 → 2.014", "O14–Al2 2.069 → 2.140"], "columns": "atom | place at x = 0, in Å from the defect's middle | move to x = 1, in Å | moments at x = 0 and 1, in μB | Bader charges likewise", "nearest_atoms": ["Ca1 | 1.16 0.65 -1.05 | -0.04 0.00 0.06 | 0.00 0.03 | 1.53 1.52", "Ge1 | -1.16 -0.65 1.05 | 0.03 -0.01 -0.46 | 0.00 0.50 | 1.41 0.79", "O1 | -0.25 1.01 0.63 | -0.01 0.10 0.07 | 0.00 0.03 | -1.59 -1.61", "O2 | 3.13 0.75 -1.70 | -0.03 -0.01 0.01 | 0.00 0.00 | -1.68 -1.68", "O3 | 0.07 2.29 -1.73 | -0.01 0.00 0.01 | 0.00 0.00 | -1.68 -1.69", "O4 | -3.17 -0.59 0.47 | -0.01 0.00 0.00 | 0.00 0.02 | -1.67 -1.67", "O5 | 0.30 -1.15 -1.67 | 0.11 -0.02 -0.09 | 0.00 0.05 | -1.68 -1.71", "O6 | -0.32 -2.60 0.48 | 0.02 -0.03 0.00 | 0.00 0.01 | -1.69 -1.69", "O7 | -2.01 0.56 2.75 | -0.03 0.05 0.09 | 0.00 0.03 | -1.67 -1.71", "O8 | 1.88 -0.73 0.61 | -0.01 -0.01 0.00 | 0.00 0.00 | -1.69 -1.69", "O9 | 0.33 -0.68 2.79 | 0.04 0.00 0.06 | 0.00 0.04 | -1.67 -1.71", "O10 | 2.05 1.96 0.63 | 0.01 0.00 0.02 | 0.00 0.00 | -1.69 -1.69", "O11 | -1.95 -2.10 2.79 | -0.02 -0.02 0.04 | 0.00 0.04 | -1.69 -1.71", "Al1 | -3.61 0.63 1.84 | 0.07 -0.02 0.03 | 0.00 0.01 | 2.59 2.59", "Al2 | -1.20 -3.48 1.85 | -0.01 0.06 0.02 | 0.00 0.01 | 2.59 2.59", "Al3 | -1.26 -0.79 -2.49 | 0.02 0.02 0.12 | 0.00 0.06 | 2.58 2.57", "O12 | -5.14 0.69 0.52 | 0.00 0.00 -0.01 | 0.00 0.00 | -1.72 -1.72", "O13 | -0.51 -2.04 -3.87 | 0.01 -0.02 -0.01 | 0.00 0.00 | -1.73 -1.72", "O14 | -0.51 -4.92 0.53 | 0.00 -0.01 -0.01 | 0.00 0.00 | -1.72 -1.72", "O15 | -2.67 -0.75 -3.82 | 0.01 0.00 0.02 | 0.00 0.00 | -1.73 -1.73"]}, "curves_in_HSE06": {"columns": "x | Q in u½Å | the cell's energy in eV above its own minimum, of Ca_Al–Ge_Al(-2) | of Ca_Al–Ge_Al(-3). Brackets mark a point that the curve leaves out, as one charge's electrons are changing their state there or before it, and a dash one that wasn't obtained.", "points": ["-1.06 | -4.56 | 2.641 | (3.862)", "-0.81 | -3.50 | 1.433 | (2.671)", "-0.56 | -2.41 | 0.628 | (1.883)", "-0.30 | -1.30 | 0.169 | (1.439)", "0.00 | 0.00 | 0.000 | (1.250)", "0.25 | 1.08 | 0.100 | 0.841", "0.50 | 2.16 | 0.373 | 0.373", "0.75 | 3.24 | 0.783 | 0.092", "1.00 | 4.31 | 1.305 | 0.000", "1.31 | 5.64 | 2.085 | 0.142", "1.63 | 7.02 | 3.092 | 0.620", "1.93 | 8.31 | 4.302 | 1.431", "2.21 | 9.55 | 5.850 | 2.644"]}, "host_crystal": {"primitive_cell_Å": ["-4.7596 0.0000 0.0000", "2.3798 -4.1219 0.0000", "-2.3798 1.3740 4.3321"], "supercell_matrix": [[-2, -3, -1], [0, 2, -1], [3, 0, -1]], "nearest_image_Å": 12.7, "means_over_directions_in_r²SCAN": {"optical_permittivity": 3.1, "static_permittivity": 10.1, "mean_longitudinal_optical_phonon_meV": 108}, "masses_of_one_band_and_valley_in_HSE06": {"electron": {"density_of_states": 0.38, "harmonic_mean": 0.38}, "hole": {"density_of_states": 2.1, "harmonic_mean": 0.9}}}, "notes_on_the_results": {"notes_with_values_in_HSE06_unless_they_name_another_method": ["In the search for starts this pair at -2 and -3 lay above its separated parts at every Fermi level, so there it isn't bound, and would last only while they can't move.", "In r²SCAN the level lies outside the gap, so one of the two charges would give up its carrier to a band."]}, "run_times": ["HSE06 relaxation and search for lower electronic states in our DFT code, 3 runs (190 atoms): 18 to 25 s each on one H100.", "HSE06 in our DFT code: both charges' relaxations, the points of both curves, and the searches for lower electronic states (190 atoms): 182 s on one H100.", "HSE06 relaxation of the perfect supercell, and band edges in the primitive cell, in our DFT code (190 atoms): 22 s on one H200.", "HSE06 electron–phonon couplings with the band edges in our DFT code (190 atoms): 78 s on one H100.", "DD-r²SCAN in our DFT code: both charges' relaxations, the points of both curves, and the searches for lower electronic states (190 atoms): 188 s on one H100.", "DD-r²SCAN relaxation of the perfect supercell, and band edges in the primitive cell, in our DFT code (190 atoms): 14 s on one H200.", "HISS in our DFT code: both charges' relaxations, the points of both curves, and the searches for lower electronic states (190 atoms): 280 s on one H100.", "HISS relaxation of the perfect supercell, and band edges in the primitive cell, in our DFT code (190 atoms): 28 s on one H200.", "r²SCAN in our DFT code: both charges' relaxations, the points of both curves, and the searches for lower electronic states (190 atoms): 1,808 s on 32 vCPUs (AMD EPYC 9755).", "r²SCAN relaxation of the perfect supercell, and band edges in the primitive cell, in our DFT code (190 atoms): 12 s on 32 vCPUs (AMD EPYC)."]}